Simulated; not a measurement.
{"formula": "Li2PdO2", "space_group": "Immm", "property": "point defect", "of": {"defect": "Li on Pd's site"}, "method": {"name": "r²SCAN supercell at one k-point, searched from several starting structures in PBEsol, corrected for its size, and set against HSE06's band edges", "program": "VASP 6.6.1, with our DFT code for the band edges and the permittivity, and pydefect 0.10.1 for the correction", "known_error": "This sort of defect wasn't checked systematically, but donors' levels deeper than 0.1 eV were 0.4 eV from measured ones on average, and anion vacancies' 0.6 eV, and localised holes were up to 0.8 eV too deep; formation energies were 0.5 eV off for Schottky and Frenkel pairs, nearly all in halides, and a like calculation of neutral oxygen vacancies was 0.8 eV off."}, "notes": ["Charges from +1 to −1 were calculated, in a supercell of 80 atoms whose images lie 9.6 Å apart. There, at one mean-value k-point, away from Γ, VASP relaxed eight defect structures with PBEsol, and then, with r²SCAN, the best at each charge that the defect held. A relaxation stops, often at its first step in the second functional, once it is predicted to gain under 4 meV more in the first or 8 meV in the second, and that gain is counted. One that runs out of steps may have up to 50 meV left. The size correction (after Kumagai and Oba) uses a static permittivity of 5.7 to 14.4 by axis.", "Only the nearest neighbours are listed, so longer bonds may be left out. In such a compound of Pd, HSE06's gap may be too wide as well as too narrow, and the levels' depths err with it. The edges' error also passes into the formation energies of charged states, and of those with a shallow or localised carrier.", "The remaining notes are on the crystal's structure and ground state.", "In our tests on compounds of Rh, Ir, Pd, Pt or Au with oxygen or a halogen, the gap in r²SCAN was typically 30 to 50% narrower than HSE06's, which may itself be too wide."], "caution": "Some of these results are doubtful; see the notes after them.", "structure": {"cell": {"a": 2.991, "b": 3.743, "c": 9.203}, "sites": [["Li", "4i", 0, 0, 0.2992], ["Pd", "2a", 0, 0, 0], ["O", "4j", 0.5, 0, 0.1509]], "relaxed_in": "r²SCAN", "starting_structure": "a measured one from the Crystallography Open Database"}, "values": {"host_band_gap_eV": 3.2, "stable_charges": [0, -1], "further_charges_may_be_stable": true, "transition_levels": [{"charges": "0/-1", "above_valence_band_eV": 0.85, "below_conduction_band_eV": 2.35, "kind": "hole localised at the defect"}], "formation_energy_with_fermi_level_at_valence_band_top_eV": {"0": 0.64, "-1": 1.49}, "formation_energy_with_fermi_level_in_mid_gap_eV": -0.11, "growth_for_these_energies": {"favours_the_defect": "most", "chemical_potentials_from_elements_at_0_K_eV": {"Li": -2.39, "Pd": -0.37}, "in_equilibrium_with": ["solid Li₂O from the Materials Project", "solid Li₂PdO₃ from the Materials Project"]}, "opposite_growth": {"chemical_potentials_from_elements_at_0_K_eV": {"Li": -2.49, "Pd": 0.0}, "in_equilibrium_with": ["elemental Pd", "solid LiPd₃O₄ (structure by analogy)"], "adds_to_formation_energy_eV": 0.47}, "unpaired_electrons": {"0": 1, "-1": 0}, "capture_of_a_carrier": {"charge_before": 0, "captures": "electron", "zero_phonon_line_eV": 2.35, "relaxation_energy_eV": 0.58, "mean_phonon_energy_meV": 74, "huang_rhys_factor": 7.9, "classical_barrier_to_nonradiative_capture_eV": 1.34, "emission_peak_if_radiative_eV": 1.77, "emission_width_at_300_K_eV": 0.52}}, "ground_state": {"method": "r²SCAN", "program": "our DFT code", "energy_above_hull_meV_per_atom": 0, "magnetic_order": "none"}, "notes_on_the_results": {"notes": ["Aligned by the mean electrostatic potential, HSE06's valence-band top lies 0.96 eV below r²SCAN's, and its conduction-band bottom 0.66 eV above r²SCAN's, whose gap is 1.57 eV with the supercell's settings. Unless it is said below, a deep level stays put while those edges move, so its depth changes by that edge's shift.", "At the level (0/−1) the hole is localised on a single Pd (one with 4 O neighbours). Its energy is taken from the orbital that it empties, in the distorted cell with that orbital filled, since r²SCAN would spread it out, and moves with the valence-band top from r²SCAN to HSE06. It isn't known whether the defect can turn positive, since no starting structure put a second hole into the first one's distortion.", "At a charge of −1, it has 4 O at 2.05 Å, where Pd had 4 O at 2.04 Å. At a charge of 0 the defect has the localised hole. 54% of its orbital is on one Pd, with 31% in all on two O and 8% on another Pd nearby. The first Pd's 4 bonds to O, of 2.01 to 2.08 Å, shorten by between 0.00 and 0.11 Å.", "At a charge of 0 the defect can capture an electron from the conduction-band bottom, which frees 2.35 eV. The atoms then move, by 1.0 amu^½ Å in mass-weighted distance, and give 0.58 eV to phonons, so the emission peaks at 1.77 eV. Of that relaxation, 0.22 eV is the correction for the cell's size, mostly for the ions' polarisation beyond it. The motion and its forces are only those within the cell. By the forces that set off that motion, the phonons' mean energy is 74 meV, and so the Huang–Rhys factor is 7.9. That makes the band 0.49 eV wide at half its height in the cold, and 0.52 eV at 300 K. The two states' parabolas cross 1.3 eV up, which is the classical barrier to capture without light. Any error in HSE06's gap passes into these energies. Stiff modes rule the phonons' mean energy, so the Huang–Rhys factor is a lower bound. The electron is taken from its band's edge, though by this method it first traps itself in this crystal, by 0.45 eV, which would lower the zero-phonon line by as much. In our tests in GaN, this method's emission peaks were 0.15 to 0.9 eV too low.", "By this method a hole also traps itself in the perfect crystal, by perhaps 0.23 eV, so no more than the rest of its depth binds it to the defect.", "With the Fermi level at the valence-band top, the formation energy is 2.19 eV at a charge of +1. By these runs that charge is never stable, and in a larger cell the defect may not keep it.", "O₂ is taken as no richer than at 1000 K and 1 bar, and all else is at 0 K. With the Fermi level less than 1.71 eV below the conduction-band bottom its energy is below zero, so it would form until it had pushed the Fermi level back."]}, "run_times": {"this_property": ["Our DFT code, r²SCAN single point (5 atoms, 200 k-points): 5 s on 4 vCPUs (AMD EPYC).", "Our DFT code, HSE06 single point with band energies (5 atoms, 243 k-points, bands at 6 k-points): 20 s on 16 vCPUs (AMD EPYC).", "Our DFT code, r²SCAN single point with band energies (5 atoms, 384 k-points, bands at 4 k-points): 7 s on 4 vCPUs (AMD EPYC).", "Our DFT code, r²SCAN DFPT Γ-point phonons, permittivity and Born charges with their ground state (5 atoms, 320 k-points, further k-points of its own for the field's response): 16 s on 16 vCPUs (AMD EPYC).", "pydefect, finite-size charge corrections, 11 runs: 2 to 3 s each on 4 vCPUs (AMD EPYC), summing to 26 s.", "Its runs, timed or not, include those on the perfect crystal, and any on an element, but not those behind its hull of competing phases."]}}